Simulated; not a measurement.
{"formula": "ScRuRhGa", "space_group": "Pmmm", "property": "relaxed structure and formation energy", "method": {"name": "r²SCAN", "program": "dft", "known_error": "On alloys and other crystals with few anions or none in our tests, it missed measured formation enthalpies by 0.05 eV per atom and volumes by 1.5% on average. Its competing phases and elements may have used one too. Put on one zero, their energies agreed within 0.13 meV per atom in nine of ten, but about one magnetic run in fifty ended in another state."}, "notes": ["A learned potential took the relaxation's first steps, and DFT finished it. No distortion of lower symmetry was looked for, except any that an order of spins or orbitals brings, so the crystal may be unstable against one.", "The hull is built from a list of measured and predicted phases of these elements, in the same method. Most of those were relaxed by a learned potential and then loosely by DFT, which in a few left the potential's cell as it was.", "In our tests the cohesive energies of 22 transition metals missed by 0.4 eV per atom on average, and a compound carries its elements' errors in proportion.", "The states at the Fermi level are averaged over about 0.1 eV.", "The formation energy is relative to hcp Sc (ferromagnetic in r²SCAN, unlike the real metal; the moments lower that metal by about 40 meV per Sc atom), hcp Ru, fcc Rh and α-Ga.", "Our list of phases has no other structure of this formula, so none was compared."], "values": {"formation_energy_eV_per_atom": -0.787, "energy_above_hull_meV_per_atom": 0, "cohesive_energy_eV_per_atom": 5.44, "band_gap_eV": 0.0, "states_at_fermi_level_per_eV_per_atom": 0.4, "unenhanced_sommerfeld_coefficient_mJ_per_K2_per_mol_of_atoms": 0.94, "density_g_per_cm3": 8.98, "volume_Å3_per_atom": 14.73, "magnetic_order": "none", "dimensions_of_bonding": 3, "is_polar": false, "nearest_neighbours_Å": {"Ru–Ga": 2.67, "Sc–Rh": 2.67}, "neighbours": {"Sc": "4 Rh at 2.67 Å, 4 Ru at 2.69 Å, 4 Ga at 3.04 Å and 2 Sc at 3.19 Å", "Ru": "4 Ga at 2.67 Å, 4 Sc at 2.69 Å, 4 Rh at 3.04 Å and 2 Ru at 3.19 Å", "Rh": "4 Sc at 2.67 Å, 4 Ga at 2.69 Å and 4 Ru at 3.04 Å", "Ga": "4 Ru at 2.67 Å, 4 Rh at 2.69 Å and 4 Sc at 3.04 Å"}, "shortest_distances_of_other_pairs_Å": {"Rh–Rh": 3.19, "Ga–Ga": 3.19}, "lowest_mixture_of_other_formulas": [{"formula": "ScRu3Ga2", "space_group": "P-3m1", "share_of_atoms": 0.45, "formation_energy_eV_per_atom": -0.488, "structure_is_by_analogy": true}, {"formula": "ScRh2Ga", "space_group": "Fm-3m", "share_of_atoms": 0.4, "formation_energy_eV_per_atom": -1.038, "structure_is_from": "the Materials Project"}, {"formula": "Sc3RuRh2", "space_group": "P-3m1", "share_of_atoms": 0.15, "formation_energy_eV_per_atom": -0.939, "structure_is_by_analogy": true}], "energy_above_that_mixture_meV_per_atom": -11}, "structure": {"cell": {"a": 3.188, "b": 4.273, "c": 4.326}, "sites": [["Sc", "1a", 0, 0, 0], ["Ru", "1d", 0.5, 0, 0.5], ["Rh", "1f", 0.5, 0.5, 0], ["Ga", "1g", 0, 0.5, 0.5]], "relaxed_in": "r²SCAN", "before_relaxation": {"source": "a calculated one from the Alexandria database", "space_group": "Pmmm", "cell": {"a": 3.208, "b": 4.314, "c": 4.366}, "sites": [["Sc", "1a", 0, 0, 0], ["Ru", "1d", 0.5, 0, 0.5], ["Rh", "1f", 0.5, 0.5, 0], ["Ga", "1g", 0, 0.5, 0.5]]}}, "notes_on_the_results": {"notes": ["The relaxed crystal is itself among the listed phases, one from Alexandria.", "No lower state came from starting with parallel or opposed spins."]}, "run_times": {"relaxation_and_ground_state": ["The learned potential PET-MAD, first guess at the structure, which DFT may not use (4 atoms): 13 s on 4 vCPUs (AMD EPYC).", "r²SCAN single point, 10 runs: from 7 s (4 atoms, 504 k-points, light settings) to 19 s (8 atoms, 252 k-points, spin-polarised, light settings) on 4 vCPUs (AMD EPYC), summing to 2.0 min.", "r²SCAN relaxation (4 atoms, 576 k-points, 5 steps): 15 s on 4 vCPUs (AMD EPYC).", "r²SCAN relaxation (4 atoms, 3,388 k-points, 5 steps): 17 s on 16 vCPUs (AMD EPYC).", "r²SCAN single point with band energies (4 atoms, 756 k-points, bands at 570 k-points): 16 s on 4 vCPUs (AMD EPYC).", "Together these used 15 vCPU-minutes."]}}